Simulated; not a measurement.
{"formula": "Na2TcCl2F4", "space_group": "C2/m", "property": "band gap", "method": {"name": "HSE06, without phonons or spin–orbit coupling", "program": "dft", "known_error": "In our one test on a magnet of a 4d or 5d metal HSE06's gap was about 2 eV wider than the measured one, and in 44 magnetic insulators of 3d metals it missed by 0.7 eV on average."}, "notes": ["The least direct gap is taken within one spin.", "Excitations within a partly filled d shell can absorb light far below this gap.", "Coordinates of k are in the reciprocal axes of the conventional cell.", "The remaining notes are on the crystal's structure and ground state.", "r²SCAN can choose the wrong magnetic order, or give one to a crystal that really has none."], "caution": "The crystal's structure or ground state is in some doubt; see the notes after the results.", "structure": {"cell": {"a": 10.491, "b": 6.989, "c": 5.884, "beta": 132.63}, "sites": [["Na", "4i", 0.3175, 0, 1.0223], ["Tc", "2a", 0, 0, 0], ["Cl", "4i", 0.2784, 0, 0.5005], ["F", "8j", 0.0872, 0.1891, 0.891]], "relaxed_in": "r²SCAN", "starting_structure": "a calculated one from the Alexandria database"}, "values": {"band_gap_eV": 3.3, "gap_type": "between opposite spins", "valence_top_at": "zone-boundary point k = (1, 0, 0)", "conduction_bottom_at": "zone-boundary point k = (1, 0, 0)", "least_direct_gap_eV": 3.82, "least_direct_gap_at": "zone-boundary point k = (0, 0, 0.5)"}, "ground_state": {"method": "r²SCAN", "program": "dft", "energy_above_hull_meV_per_atom": 47, "band_gap_eV": 2.08, "magnetic_order": "ferromagnetic", "kind_of_order_is_decided_in_this_method": false}, "notes_on_the_results": {"notes": ["The valence top is in the majority spin, and the conduction bottom in the other.", "The remaining notes are on the crystal's structure and ground state.", "The crystal's relaxation moved far from the starting structure.", "The magnetic order is undecided, since the lowest states are too close to rank with confidence.", "The gap depends on the order: in r²SCAN and on the same k-points, another state, with opposed spins and no net moment, has a gap that is 0.30 eV wider."]}, "run_times": {"this_property": ["HSE06 single point with band energies (9 atoms, 48 k-points, bands at 5 k-points, spin-polarised): 26 s on 16 vCPUs (Intel Xeon)."]}}